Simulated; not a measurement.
{"material": "amorphous GeO₂", "defect": "Cl in place of O", "method": "These results are calculated by density functional theory, in the hybrid HSE06 unless a key names another functional. The film is modelled by 6 periodic cells, with no surface, which were chosen from 11 for a low energy and a wide gap. First the learned potential PET-MAD-S 1.6 quenched them from the melt at about 60 K/ps, with springs to keep hot anions from pairing. r²SCAN then aged each by keeping whichever of over 100 local disturbances lowered it, and r²SCAN+rVV10 relaxed it to zero stress. Plain r²SCAN then relaxed its atoms once more. Each site is a random O atom of a cell. The film only relaxes about the defect, and isn't melted or annealed with it, so an impurity that was there during growth may be bonded otherwise. Our plane-wave PAW DFT code relaxed each charge at fixed volume and spin, first in r²SCAN (500 eV) from distorted starts and from the neighbouring charges' structures, and then in HSE06 (450 eV) from the best of those, at the k-point (¼, ¼, ¼), with Γ too for the band edges. Spin–orbit coupling and zero-point motion are left out. Charged cells have Kumagai and Oba's correction, and vertical levels that of Gake et al., both in our own code, with the film's dielectric constants from perturbation theory in r²SCAN, at Γ in one to three of its cells. A carrier that is trapped away from the defect gets a point charge of its own, even in a neutral cell. Where such a neutral has one pair and no spin, the defect's point charge is shifted by the dipole of the ions' moves. With a distant carrier the correction is rough, and can be off by more than the error stated below.", "known_error": "In our tests, mostly on vacancies, H and main-group guests in oxides and nitrides, a site's thermodynamic level in HSE06 moved by 0.05 eV in VASP at the same structures (root mean square), by 0.2 in a cell four times as large, and by 0.2 with 60% more starts, which moved a mean of six sites by 0.1. Most hardly moved, and a few by 1 eV or more. Those starts moved HSE06's vertical levels by 0.4 eV, and formation energies in both HSE06 and r²SCAN by 0.2, apart from two sites in Si₃N₄. Where we compared them, HSE06's gaps of such cells lay from about 1.5 eV under measured ones (SiO₂ and AlN) to about 1 over (Nb₂O₅), so whether a level near an edge is in a real film's gap isn't settled.", "check_against_measurements": "In HSE06, eleven vertical levels in amorphous oxides were 0.9 eV from measured absorption, photoemission and detrapping energies (root mean square), which misses our bar of 0.6, though an absorption also has the attraction that these leave out. The error in a change was 1.2 eV, against 2.1 for predicting none. HSE06's thermodynamic levels in two silicate glasses failed against redox potentials in melts: under 80% of pairs were in order, and changes were worse than predicting none. A melt compensates each charge and these cells don't, and the errors follow the defect's charge, by about 1 eV for each unit.", "definitions": "A level is the Fermi level at which two relaxed charges are equal in energy, whatever barrier lies between them. A vertical level keeps the atoms of its first charge, and has no attraction between electron and hole. Each method's edges are its own highest filled and lowest empty levels of the same cell with nothing added. They can be tail states, and they and the film's own traps can lie on the miscoordinated atoms that a fast quench leaves. U is the level at which a charge gains an electron less that at which it loses one. It is given only at sites where every carrier is on or beside the defect, so its mean needn't be the difference of the mean levels. A carrier counts as spread if under about half of it lies in a sphere of 15 atoms' volume. So small a cell can't hold a shallow, hydrogen-like state. A state with no unpaired electron is spin-restricted. Each method has its own state of each charge, which is the lowest that it found before any correction, except that one with a spread carrier has to be 0.7 eV lower to count, and one with a carrier trapped elsewhere 0.5 eV. Charges that weren't tried can be lower, as the film itself can trap further carriers. A bond is any contact within 0.45 Å of the covalent radii's sum that no third atom bridges at over 80°. But two cations, or two anions, that have two N or O neighbours in common count as bonded only if they share a filled orbital near the gap. Formation energies have the Fermi level at the method's own valence edge, and exchange atoms with Cl₂ molecules and O₂ molecules. They leave out what the glass itself gained, where undoing the defect shows a gain. An atom's spin or share is that in its Voronoi cell. Where a state lists contacts between the film's cations, two that have an N or O neighbour in common appear only if they share a filled orbital near the gap. A real bond can be missing from that list.", "charges_tried": ["+1", "0", "−1"], "site": "6 of 6", "place_angstrom": [7.12, 10.16, 9.5], "bonds_of_the_O_that_was_there_in_r2scan": "Ge at 1.77, Ge at 1.78 Å", "the_host_cells_atoms_by_number_of_bonds_in_r2scan": {"Ge": {"4": 36}, "O": {"2": 72}}, "structure_before_relaxing_made_from_the_r2scan_host": {"lattice_angstrom": [[12.216, -0.336, -0.375], [-0.352, 12.298, 0.174], [-0.378, 0.186, 11.481]], "positions_angstrom": {"Ge1": [4.86, 0.44, 0.19], "Ge2": [6.83, 8.52, 10.1], "Ge3": [-0.54, 3.35, 10.43], "Ge4": [0.73, 9.36, 10.86], "Ge5": [4.32, 2.21, 8.97], "Ge6": [9.07, 8.0, 1.31], "Ge7": [1.39, 0.42, 5.83], "Ge8": [5.92, 10.61, 8.27], "Ge9": [1.84, 3.31, 5.37], "Ge10": [2.24, 6.26, 4.77], "Ge11": [1.4, 2.48, 8.1], "Ge12": [11.34, 9.26, 7.46], "Ge13": [0.03, 0.58, 3.05], "Ge14": [2.13, 7.08, 8.0], "Ge15": [7.05, 9.04, 5.98], "Ge16": [1.27, 8.75, 3.51], "Ge17": [6.58, 1.39, 7.22], "Ge18": [6.08, 2.75, 1.65], "Ge19": [10.29, 5.98, 3.48], "Ge20": [3.29, 4.46, 1.14], "Ge21": [4.14, 5.23, 9.86], "Ge22": [1.81, 9.72, 6.42], "Ge23": [4.03, 10.02, 10.54], "Ge24": [-0.35, 6.58, 10.3], "Ge25": [3.63, 7.49, 2.4], "Ge26": [1.88, 1.79, 1.03], "Ge27": [6.91, 4.95, 11.27], "Ge28": [7.38, 5.02, 2.96], "Ge29": [11.21, 3.07, 3.67], "Ge30": [9.01, 1.97, 5.55], "Ge31": [6.43, 7.96, 3.19], "Ge32": [9.42, 6.96, 6.29], "Ge33": [11.46, 10.01, 1.29], "Ge34": [9.22, 1.82, 8.48], "Ge35": [9.28, 11.52, 6.87], "Ge36": [8.71, 6.24, 9.04], "O37": [11.63, 1.87, 2.5], "O38": [2.03, 3.4, 1.7], "O39": [2.29, 3.55, 7.04], "O40": [2.88, 4.55, 10.86], "O41": [0.54, 10.41, 0.48], "O42": [0.18, 3.42, 8.85], "O43": [-0.02, 9.72, 9.33], "O44": [9.75, 2.62, 7.01], "O45": [10.88, 11.55, 1.84], "O46": [1.59, 0.6, 2.27], "O47": [3.52, 6.52, 8.88], "O48": [2.37, 8.69, 2.14], "O49": [0.56, 1.89, -0.12], "O50": [5.15, 1.23, 10.16], "O51": [9.58, 0.33, 5.34], "O52": [1.99, 6.26, 6.47], "O53": [7.41, 7.42, 8.84], "O54": [8.11, 7.6, -0.08], "O55": [2.33, 1.67, 4.97], "O56": [-0.35, 4.98, 11.04], "O57": [7.47, 2.04, 8.59], "O58": [10.27, 6.95, 2.03], "O59": [6.99, 3.31, 3.04], "O60": [6.51, 3.29, 11.62], "O61": [4.78, 3.91, 1.82], "O62": [9.41, 0.08, 8.22], "O63": [2.63, 1.84, 9.15], "O64": [5.15, 8.23, 2.01], "O65": [6.4, 11.95, 7.29], "O66": [4.89, 1.72, 7.39], "O67": [8.73, 5.37, 3.98], "O68": [9.08, 5.65, 7.42], "O69": [2.01, 11.43, 6.69], "O70": [8.31, 10.18, 6.35], "O71": [6.22, 6.23, 3.46], "O72": [10.04, 9.28, 0.63], "O73": [10.02, 8.15, 7.45], "O74": [4.78, 3.89, 8.95], "O75": [5.81, 9.23, 7.19], "O76": [5.75, 1.04, 1.59], "O77": [2.24, 9.49, 4.76], "O78": [9.56, 2.81, 4.15], "O79": [-0.15, 12.2, 4.83], "O80": [3.34, 1.26, 0.28], "O81": [10.88, 10.87, 7.05], "O82": [10.2, 6.75, 9.81], "O83": [3.65, 7.04, 4.11], "O84": [11.3, 4.65, 2.97], "O85": [0.3, 7.75, 11.42], "O86": [0.6, 6.76, 8.8], "O87": [2.43, 4.57, 4.33], "O88": [7.99, 8.47, 2.6], "O89": [8.1, 4.91, 10.01], "O90": [4.17, 11.19, 11.86], "O91": [10.01, 2.49, 9.87], "O92": [5.13, 8.65, 10.6], "O93": [2.62, 8.74, 7.64], "O94": [0.89, 7.09, 3.99], "O95": [7.26, 2.0, 5.72], "O96": [0.08, 3.34, 5.4], "O97": [2.45, 9.33, 10.61], "O98": [4.36, 10.87, 9.03], "O99": [10.63, 6.73, 5.05], "O100": [-0.19, 9.58, 3.14], "O101": [7.88, 5.41, 1.32], "O102": [7.87, 7.52, 5.71], "O103": [6.14, 9.1, 4.48], "O104": [0.17, 9.12, 6.52], "O105": [5.48, 5.87, 10.8], "O106": [0.64, 1.18, 7.22], "O107": [3.06, 6.14, 1.46], "Cl108": [7.12, 10.16, 9.5]}}, "gap_in_hse06_ev": 5.16, "gap_in_r2scan_ev": 3.88, "levels": [{"charges": "+1/0", "above_valence_edge_in_hse06_ev": 3.8, "below_conduction_edge_in_hse06_ev": 1.36, "above_valence_edge_in_r2scan_ev": 2.8, "notes_on_hse06": ["Here a carrier lies mainly on the film's atoms beyond the defect's first neighbours at charge 0, in a trap that the film has anyway or that the defect made."]}, {"charges": "0/−1", "above_valence_edge_in_hse06_ev": null, "below_conduction_edge_in_hse06_ev": null, "notes_on_hse06": ["Here there is no value, as our model of point charges can't reliably place the carriers of charge −1."]}, {"charges": "+1/−1", "above_valence_edge_in_hse06_ev": null, "below_conduction_edge_in_hse06_ev": null, "notes_on_hse06": ["Here there is no value, as our model of point charges can't reliably place the carriers of charge −1."]}], "states_in_hse06": [{"charge": "+1", "unpaired_electrons": 0, "lowest_of_the_charges_tried_at_fermi_levels": "unknown, as one charge has no reliable energy", "formation_energy_in_hse06_ev": -1.45, "formation_energy_in_r2scan_ev": -0.65, "correction_included_in_hse06_ev": 0.34, "bonds_of_the_added_Cl": "Ge at 2.17 Å", "unpaired_electrons_tried_in_either_method": [0], "starts": {"HSE06": 1, "r²SCAN": 7}, "largest_force_ev_per_angstrom": 0.037, "relaxed_positions_of_atoms_that_moved_over_0.15_angstrom": {"Ge2": [6.44, 7.79, 10.36], "O40": [3.08, 4.59, 10.96], "O54": [8.01, 7.46, 0.11], "O60": [6.24, 3.4, 11.63], "O61": [4.65, 3.83, 2.04], "O63": [2.68, 2.02, 9.17], "O65": [6.22, 11.97, 7.19], "O74": [4.91, 3.97, 9.01], "O75": [5.9, 9.2, 7.33], "O92": [4.98, 8.64, 10.59], "O101": [7.98, 5.25, 1.41], "O105": [5.68, 6.04, 10.72], "Cl108": [7.31, 10.46, 9.84]}}, {"charge": "0", "unpaired_electrons": 1, "carriers": "some trapped elsewhere in the film", "lowest_of_the_charges_tried_at_fermi_levels": "unknown, as one charge has no reliable energy", "formation_energy_in_hse06_ev": 2.34, "formation_energy_in_r2scan_ev": 2.15, "correction_included_in_hse06_ev": 0.04, "bonds_of_the_added_Cl": "Ge at 2.11 Å", "atoms_with_most_spin": [{"atom": "Ge8", "spin": 0.55, "from_the_added_atom_angstrom": 3.8, "bonds": "O at 1.76, O at 1.78, O at 1.79 Å"}, {"atom": "O75", "spin": 0.12, "from_the_added_atom_angstrom": 3.4, "bonds": "Ge at 1.75, Ge at 1.79 Å"}, {"atom": "O65", "spin": 0.11, "from_the_added_atom_angstrom": 3.5, "bonds": "Ge at 1.74, Ge at 1.78 Å"}], "other_minima": [{"uncorrected_energy_over_this_in_hse06_ev": 0.51, "unpaired_electrons": 1}, {"uncorrected_energy_over_this_in_hse06_ev": 0.64, "unpaired_electrons": 1, "carriers": "on or beside the defect"}], "unpaired_electrons_tried_in_either_method": [1], "starts": {"HSE06": 3, "r²SCAN": 12}, "largest_force_ev_per_angstrom": 0.034, "relaxed_positions_of_atoms_that_moved_over_0.15_angstrom": {"Ge2": [6.94, 8.58, 10.24], "Ge6": [9.03, 7.96, 1.46], "Ge8": [4.95, 10.7, 7.43], "Ge15": [7.1, 9.01, 6.13], "Ge28": [7.35, 5.01, 3.12], "Ge36": [8.79, 6.3, 9.18], "O38": [2.16, 3.3, 1.62], "O43": [0.14, 9.68, 9.31], "O50": [5.13, 1.44, 10.23], "O53": [7.55, 7.55, 8.96], "O54": [8.05, 7.51, 0.09], "O58": [10.23, 6.93, 2.19], "O60": [6.62, 3.33, 11.73], "O63": [2.64, 2.01, 9.18], "O65": [6.23, 11.91, 7.17], "O67": [8.72, 5.3, 4.12], "O68": [9.14, 5.67, 7.57], "O71": [6.23, 6.23, 3.64], "O75": [5.93, 9.21, 7.43], "O76": [5.61, 1.13, 1.62], "O80": [3.18, 0.88, 0.19], "O81": [10.86, 10.92, 7.22], "O89": [8.18, 5.01, 10.17], "O90": [4.41, 11.25, 11.8], "O92": [5.22, 8.75, 10.5], "O97": [2.54, 9.42, 10.73], "O98": [4.26, 11.01, 9.02], "O101": [7.86, 5.42, 1.49], "O102": [7.9, 7.49, 5.86], "O103": [6.13, 9.06, 4.66], "Cl108": [7.7, 10.54, 10.07]}}, {"charge": "−1", "unpaired_electrons": 0, "carriers": "some trapped elsewhere in the film", "lowest_of_the_charges_tried_at_fermi_levels": "unknown, as one charge has no reliable energy", "bonds_of_the_added_Cl": "Ge at 2.15 Å", "trapped_pairs": [{"what": "a pair of electrons", "mainly_on": [{"atom": "Ge2", "share": 0.46, "from_the_added_atom_angstrom": 3.1, "bonds": "O at 1.81, O at 1.93, O at 2.15 Å"}, {"atom": "Cl108", "share": 0.12}]}], "unpaired_electrons_tried_in_either_method": [0, 2], "starts": {"HSE06": 1, "r²SCAN": 20}, "largest_force_ev_per_angstrom": 0.013, "relaxed_positions_of_atoms_that_moved_over_0.15_angstrom": {"Ge1": [4.88, 0.65, 0.2], "Ge2": [6.55, 8.06, 10.45], "Ge3": [-0.5, 3.36, 10.23], "Ge4": [0.37, 9.45, 10.89], "Ge5": [4.38, 2.38, 8.95], "Ge6": [8.54, 7.73, 2.01], "Ge7": [1.59, 0.46, 5.68], "Ge8": [5.71, 10.66, 8.72], "Ge9": [2.0, 3.35, 5.2], "Ge10": [2.62, 6.33, 4.69], "Ge11": [1.47, 2.52, 7.94], "Ge13": [0.08, 0.5, 2.9], "Ge14": [2.37, 7.08, 7.9], "Ge15": [6.99, 8.88, 6.42], "Ge18": [6.07, 2.91, 1.77], "Ge19": [10.08, 5.77, 3.85], "Ge20": [3.28, 4.6, 1.21], "Ge21": [4.34, 5.41, 9.92], "Ge23": [3.39, 10.25, 10.93], "Ge24": [-0.01, 6.57, 10.22], "Ge25": [3.68, 7.85, 1.59], "Ge26": [1.87, 1.93, 0.92], "Ge27": [7.14, 5.36, 11.75], "Ge28": [7.18, 4.86, 3.59], "Ge29": [11.23, 2.94, 3.58], "Ge30": [9.01, 1.74, 5.42], "Ge31": [5.74, 7.59, 3.85], "Ge32": [9.35, 6.77, 6.63], "Ge33": [10.96, 9.72, 1.53], "Ge36": [9.01, 6.23, 9.47], "O37": [11.68, 1.8, 2.35], "O38": [1.94, 3.54, 1.59], "O39": [2.36, 3.58, 6.88], "O40": [3.05, 4.85, 10.94], "O41": [-0.61, 9.87, 0.29], "O42": [0.14, 3.36, 8.62], "O43": [0.1, 9.41, 9.18], "O44": [9.7, 2.54, 6.82], "O46": [1.59, 0.62, 2.03], "O47": [3.77, 6.66, 8.87], "O48": [2.34, 8.89, 2.02], "O49": [0.61, 1.93, -0.29], "O51": [9.68, 0.14, 5.27], "O52": [2.38, 6.22, 6.41], "O53": [7.81, 7.46, 9.29], "O54": [7.97, 7.14, 0.42], "O55": [2.53, 1.71, 4.84], "O56": [-0.17, 4.95, 10.87], "O58": [9.99, 6.9, 2.56], "O59": [6.81, 3.17, 3.33], "O60": [6.5, 3.7, 11.83], "O61": [4.68, 3.96, 1.99], "O62": [9.28, 0.08, 8.08], "O63": [2.67, 2.08, 9.12], "O64": [5.29, 8.05, 2.19], "O65": [5.92, 11.86, 7.48], "O66": [4.92, 1.94, 7.35], "O67": [8.62, 5.05, 4.54], "O68": [9.25, 5.52, 7.86], "O69": [2.12, 11.44, 6.58], "O71": [5.9, 5.84, 4.2], "O72": [9.29, 9.25, 1.53], "O74": [4.91, 4.03, 9.05], "O75": [6.07, 9.16, 7.9], "O76": [5.85, 1.21, 1.54], "O77": [2.2, 9.62, 4.64], "O78": [9.59, 2.51, 4.0], "O79": [0.03, 12.23, 4.69], "O80": [3.44, 1.63, 0.29], "O81": [10.84, 10.82, 7.19], "O82": [10.58, 6.85, 9.9], "O83": [3.86, 7.36, 4.13], "O84": [11.12, 4.59, 3.1], "O85": [0.76, 7.76, 11.26], "O86": [0.88, 6.58, 8.7], "O87": [2.68, 4.62, 4.23], "O88": [7.52, 7.88, 3.38], "O89": [8.47, 5.05, 10.65], "O90": [4.06, 11.42, 12.05], "O91": [10.04, 2.52, 9.69], "O92": [3.61, 8.6, 11.41], "O94": [1.16, 7.05, 4.0], "O95": [7.28, 1.62, 5.67], "O96": [0.24, 3.25, 5.19], "O97": [1.68, 10.59, 10.95], "O98": [4.09, 10.57, 9.36], "O99": [10.55, 6.48, 5.38], "O100": [-0.22, 9.37, 3.12], "O101": [7.76, 5.38, 2.01], "O102": [7.73, 7.3, 6.27], "O103": [5.8, 8.82, 5.15], "O105": [5.71, 6.11, 10.81], "O106": [0.83, 1.16, 7.08], "O107": [3.02, 6.23, 1.69], "Cl108": [7.05, 11.14, 10.32]}}]}